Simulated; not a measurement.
{"formula": "Sm6TcO12", "space_group": "R-3", "property": "refractive index and optical absorption", "method": {"name": "r²SCAN by independent particles, moved to HSE06's gap, without excitons, local fields, phonons or spin–orbit coupling", "program": "our DFT code", "known_error": "We have no test on magnets or with 4f electrons held in the core, and in our tests on 54 other crystals with direct gaps over 1.2 eV, it missed the refractive index measured below the gap by 3% on average."}, "notes": ["The onsets share the error of HSE06's gap. In our one test on a magnet of a 4d or 5d metal HSE06's gap was about 2 eV wider than the measured one, and in 44 magnetic insulators of 3d metals it missed by 0.7 eV on average.", "Coordinates of k are in the reciprocal axes of the conventional cell.", "The remaining notes are on the crystal's structure and ground state.", "Sm is calculated as trivalent, with its 4f electrons held in the core, so their moment and levels are left out. Its PAW file is pslibrary's, regenerated with an added f projector that was set by agreement with VASP.", "Sm's empty 4f level may really lie below the conduction band, and narrow the gap.", "r²SCAN can choose the wrong magnetic order, or give one to a crystal that really has none."], "caution": "Some of these results are doubtful; see the notes after them.", "structure": {"cell": {"a": 9.974, "c": 9.561}, "sites": [["Sm", "18f", 0.0457, 0.2569, 0.645], ["Tc", "3a", 0, 0, 0], ["O", "18f", 0.0361, 0.2254, 0.4026], ["O", "18f", 0.0406, 0.1812, 0.8918]], "relaxed_in": "r²SCAN", "starting_structure": "a calculated one from the Open Quantum Materials Database"}, "values": {"refractive_index_at_long_wavelengths": 2.19, "electronic_permittivity": 4.79, "refractive_index_at_589_nm": 2.27, "refractive_index_at_589_nm_by_polarisation": {"across c": 2.29, "along c": 2.24}, "birefringence_at_long_wavelengths": 0.059, "birefringence_at_589_nm": 0.05, "abbe_number": null, "onset_of_direct_absorption_at_1_per_μm_eV": 1.69, "onset_above_band_gap_eV": 0.07, "onset_of_direct_absorption_at_10_per_μm_eV": 3.13, "direct_absorption_at_589_nm_per_μm": 0, "efficiency_of_an_ideal_solar_cell_0.5_μm_thick_by_direct_absorption_percent": 13.6}, "ground_state": {"method": "r²SCAN", "program": "our DFT code", "energy_above_hull_meV_per_atom": 6, "magnetic_order_without_4f_moments": "ferromagnetic", "kind_of_order_is_decided_in_this_method": false}, "notes_on_the_results": {"notes": ["Every transition is moved up by 1.27 eV, which makes the least direct gap 1.62 eV, as in HSE06. That is also its band gap.", "The transition across r²SCAN's least direct gap, at the zone-boundary point k = (0.5, 0, 0.5), is forbidden or nearly so: its Kane energy 2|p|²/m is under 0.01 eV. No transition at that point up to 3.0 eV higher has a mean Kane energy of 1 eV.", "The polarisations' onsets lie close together: their spread, from where one reaches 1 per μm to where all do, is 0.04 eV.", "Up to 9 eV, the mean ε₂, smoothed by 0.1 eV, has peaks of 0.50 at 1.8 eV, 4.0 at 3.8 eV and 4.9 at 7.8 eV.", "The mean index rises by 0.2230 from 656 to 486 nm, for an Abbe number of 5.7, which doesn't count, since the crystal absorbs at or near those wavelengths.", "Sunlight (AM1.5G) offers 24.8 mA/cm² above the band gap of 1.62 eV, of which a film 500 nm thick on a mirror, with no reflection at its front, absorbs 11.4. With only the radiative loss of a perfect absorber with that gap, a film's efficiency would be 13.6%. That is as uncertain as the absorption near the edge.", "The shift exceeds the gap that it corrects, so the strength of the absorption near the edge is uncertain. Where that absorption is strong, the index is uncertain too, even at long wavelengths. In a magnet one shift for all transitions is crude, and those within an ion's own shell, which colour many such crystals, are missing. The 4f electrons of Sm are held in the core, so every transition from or to them is missing, and the real crystal can absorb light below these onsets.", "HSE06 can hold up moments and open a false gap in a compound of a 4d or 5d metal that is really a metal, as many ruthenates and molybdates are.", "The remaining notes are on the crystal's structure and ground state.", "The magnetic order is undecided, since the lowest states are too close to rank with confidence.", "Without a U, the gap in r²SCAN of a compound with moments on an open d shell can be several times too narrow."]}, "run_times": {"this_property": ["Our DFT code, HSE06 single point with band energies (19 atoms, 54 k-points, bands at 2 k-points, spin-polarised): 5.1 min on 16 vCPUs (Intel Xeon).", "Our DFT code, r²SCAN single point with independent-particle optics (19 atoms, 160 k-points, 171 bands, k·p interpolation between the k-points, spin-polarised): 61 s on 16 vCPUs (Intel Xeon).", "Our DFT code, r²SCAN single point with independent-particle optics (19 atoms, 160 k-points, 1 k-point for the optics, 58 empty bands, spin-polarised): 45 s on 16 vCPUs (Intel Xeon).", "Together these used 1.8 vCPU-hours."]}}